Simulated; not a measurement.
{"formula": "TeO2", "space_group": "Pmc2_1", "property": "Pockels effect", "method": {"name": "r²SCAN perturbation theory for χ⁽²⁾, the Raman tensors and the Born charges, and r²SCAN+rVV10 finite displacements for the vibrations at Γ, in a clamped cell at 0 K and at low optical frequency", "program": "The DFT code, with our own scripts for combining those by Veithen, Gonze and Ghosez's formula", "known_error": "In our tests of χ⁽²⁾, from which the electrons' part follows, on 17 crystals with gaps over 1.5 eV in r²SCAN, a main entry was typically 15% from the one measured with infrared light and at worst 3 times it, in NaNO₂, and small entries were far rougher."}, "notes": ["The electrons' response keeps r²SCAN's own gap, which is about 3.9 eV on its k-mesh, though a mesh can miss the band edges. The electrons' part of r doesn't rest on the vibrations, and is given for its own best directions.", "The values leave out spin–orbit coupling.", "The remaining notes are on the crystal's structure and ground state.", "The gap in r²SCAN+rVV10 is typically 20 to 30% too narrow, by our tests."], "values": {"largest_r_pm_per_V": null, "largest_n3r_pm_per_V": null, "largest_n3r_over_the_permittivity_along_the_field_pm_per_V": null, "largest_electrons_part_pm_per_V": 2.75, "refractive_indices_for_light_polarised": {"along a": 2.303, "along b": 2.168, "along c": 2.086}}, "measured": ["Measured on TeO2 (P41212): refractive index 2.204 (for light of 1,060 nm polarised in the basal plane).", "Measured on TeO2 (tetragonal, P41212): refractive index 2.4295 (at 589 nm, along c).", "Measured on TeO2 (P41212): refractive index 2.26 (in the basal plane).", "Measured on TeO2 (paratellurite, P41212): refractive index 2.317 (single crystal, at 1550 nm, along c).", "Measured on TeO2 (P41212): refractive index 2.27 (at 633 nm, in the basal plane, 298 K).", "Measured on TeO2 (P41212): refractive index 2.41 (along c)."], "structure": {"cell": {"a": 5.342, "b": 4.349, "c": 7.773}, "sites": [["Te", "2a", 0, 0.1172, 0], ["Te", "2b", 0.5, 0.2818, 0.3622], ["O", "2a", 0, 0.2174, 0.2323], ["O", "2b", 0.5, 0.3068, 0.921], ["O", "4c", 0.2494, 0.2017, 0.5375]], "relaxed_in": "r²SCAN+rVV10", "starting_structure": "a calculated one from the Alexandria database"}, "ground_state": {"method": "r²SCAN+rVV10", "program": "dft", "energy_above_hull_meV_per_atom": 41, "magnetic_order": "none"}, "notes_on_the_results": {"notes": ["No r is given. A vibration at Γ is imaginary, at 45i cm⁻¹, so in r²SCAN+rVV10 the crystal would distort, unless zero-point motion or heat holds it. The ions' response is given only at a minimum. That vibration's kinetic energy is 71% Te and 29% O. Moving the atoms along the vibration at 45i cm⁻¹ would lower the space group to P2_1.", "The remaining notes are on the crystal's structure and ground state.", "The crystal lies 41 meV per atom above another structure of this formula, a measured one (COD 1530871) in space group P4_32_12, whose strongest bonds, judged by their lengths, form a three-dimensional network."]}, "run_times": {"this_property": ["r²SCAN DFPT Raman tensors and χ⁽²⁾ with their ground state (12 atoms, 24 k-points, 168-point k-mesh for the density and further k-points of its own for the field's response): 44 s on 16 vCPUs (AMD EPYC).", "r²SCAN+rVV10 finite-difference Γ-point phonons with their ground state (12 atoms, 48 k-points): 53 s on 16 vCPUs (AMD EPYC).", "r²SCAN DFPT permittivity and Born charges with their ground state (12 atoms, 48 k-points, further k-points of its own for the field's response): 22 s on 16 vCPUs (AMD EPYC).", "Together these used 32 vCPU-minutes."]}}